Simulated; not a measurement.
{"property": "binding energies and charge levels of a defect pair", "host": "monoclinic ZrO₂", "formula": "ZrO2", "space_group": "P2_1/c", "defect": "Mg on a site of Zr next to Mg on a site of Zr", "symbol": "Mg_Zr–Mg_Zr", "method": "The defects' values and the gaps are calculated by DFT, and not measured. The main ones are the hybrid HSE06's, with PBE0's and r²SCAN's beside them where those were obtained. The program is the DFT code, a plane-wave PAW code, at 420 eV, with one mean-value k-point in each supercell. In every functional the cell is held at r²SCAN's lattice, and the host's sites and the distances between them are r²SCAN's. At each charge r²SCAN relaxed many starts in the small cell (sites, bonds made or broken, spins and random moves), and the best of those in the main cell. HSE06 then relaxed the best few at the charges that might be stable, with further starts where a carrier might settle on one atom. PBE0, whose gap is wider, relaxed HSE06's lowest states again. Charged cells have Kumagai and Oba's correction (Phys. Rev. B 89, 195205), by our own code, with the static permittivity. Band edges are the perfect crystal's in the same functional, a hybrid's from a coarse mesh plus r²SCAN's change to a fine one, and they aren't shifted to the measured gap. As a check of the size, r²SCAN's lowest structures were relaxed again in the large cell. There is no spin–orbit coupling, dispersion term or vibrational energy. Each run's spin is collinear and fixed. Open shells with no net spin were tried only on dangling bonds in a covalent crystal, or where some moments had turned over by themselves. Holes on separate anions were mostly tried only with parallel spins, so their net spin is undecided.", "known_error": "Against 60 measured levels of pairs, most of them in Si and none a deep one in an oxide, this method's HSE06 missed by 0.09 eV on average and by at most 0.42, so close levels or spins may be in the wrong order, and 14 of the 60 came out metastable or at or beyond a band's edge. Against 18 measured binding energies HSE06 missed by 0.21 eV on average and by at most 0.74, nearly always binding too strongly. Other functionals' values weren't checked against measurements. Levels in wide-gap oxides and nitrides are probably less sure, since they move with the share of exact exchange. The large cell moved about 95% of r²SCAN's levels and bindings by 0.09 eV or less, though it tends to move a layered host's further. Searching 61 defects again, with three times the random moves, found a lower state in HSE06 for 5 of them, by 0.2 to 0.5 eV, and at 7 of 183 stable charges.", "definitions": "The two parts are nearest neighbours of their kinds of site, and an interstitial lies beside its partner or on an atom beside it. A binding energy is the separate parts' energy less the pair's, so it's positive where they attract. At a fixed charge the parts share it in the cheapest way that their counted states allow, which may leave a hole (h⁺) or an electron (e⁻) to the crystal. At a given Fermi level each has its own stable charge, and electrons come and go at that level. A neutral defect is the lowest of its neutral state and its charged ones with their carriers given to the crystal, at the band's edge or self-trapped. Each charge has the lowest sites, shape and spin that were found for it, so a level may join states on unlike sites. Levels are thermodynamic. Stable charges, structures and unlabelled values are HSE06's. A level at or just beyond an edge is of a localised state, and may lie inside the real gap, above all where HSE06's is too narrow. Another functional's values are for the same charges, from its own valence band, and may lie outside its own gap. They're left out where no such state was obtained in it, or its lowest isn't counted. A state isn't counted if a carrier has over 30% of its weight spread on the far half of the atoms, so shallow, hydrogen-like levels are missing, and such a donor or acceptor shows as charged across the gap. Nor is one in which the host breaks down at an extreme charge, by joining its anions with more holes than the parts bring or by further atoms leaving their sites, though most that have a milder charge's shape do count, as do most pairs with v_O at +2. Such states weren't searched in full. A state's energy is its cell's less the perfect cell's, with its electrons exchanged at the valence band's top and no reservoir for its atoms. Its nearest atoms are in Å from its middle. An atom's moment is the spin in its share of the cell, which can be a neighbour's dangling bond's. A small v is a vacancy.", "notes_with_values_in_HSE06_unless_they_name_another_method": ["Some of these results are doubtful; see the notes after them."], "band_gap_eV": {"HSE06": 5.21, "PBE0": 5.97, "r2SCAN": 4.16}, "binding_energies": {"at_fixed_charge": [{"reaction": "Mg_Zr(0) + Mg_Zr(0) → Mg_Zr–Mg_Zr(0)", "binding_eV": {"HSE06": 1.15, "PBE0": 1.15, "r2SCAN": 1.21, "r2SCAN_in_the_large_cell": 1.17}}, {"reaction": "Mg_Zr(-1) + Mg_Zr(0) → Mg_Zr–Mg_Zr(-1)", "binding_eV": {"HSE06": 1.23, "PBE0": 1.22, "r2SCAN": 1.06, "r2SCAN_in_the_large_cell": 1.05}}, {"reaction": "Mg_Zr(-2) + Mg_Zr(0) → Mg_Zr–Mg_Zr(-2)", "binding_eV": {"HSE06": 0.58, "PBE0": 0.58, "r2SCAN": 0.57, "r2SCAN_in_the_large_cell": 0.57}}, {"reaction": "Mg_Zr(-2) + Mg_Zr(-2) → Mg_Zr–Mg_Zr(-4)", "binding_eV": {"HSE06": -0.6, "PBE0": -0.6, "r2SCAN": -0.6, "r2SCAN_in_the_large_cell": -0.61}}], "by_fermi_level_in_HSE06": [{"fermi_level": "the host's own trapped hole's", "reaction": "Mg_Zr(+2) + Mg_Zr(+2) + 4 e⁻ → Mg_Zr–Mg_Zr(0)", "doubt": "Undecided, since in HSE06 it would move by -1.5 eV with the rearranged states that aren't counted.", "binding_eV": {"HSE06": 0.06}}, {"fermi_level": "mid-gap", "reaction": "Mg_Zr(-2) + Mg_Zr(-2) → Mg_Zr–Mg_Zr(-4)", "binding_eV": {"HSE06": -0.6}}, {"fermi_level": "the conduction band's bottom", "reaction": "Mg_Zr(-2) + Mg_Zr(-2) → Mg_Zr–Mg_Zr(-4)", "binding_eV": {"HSE06": -0.6}}], "between_neutral_defects_in_HSE06": {"binding_eV": {"HSE06": 1.15}, "with_their_carriers_in_the_crystal": []}, "further_apart_in_r2SCAN": {"charge": -4, "about": "Some pairings beyond nearest neighbours, on the nearest pair's kinds of site, each relaxed once at its spin, with no search. A negative energy means that it's bound more strongly.", "pairings": [{"sites_apart_Å": 4.56, "energy_above_the_nearest_pair_eV": {"r2SCAN": -0.14}}]}}, "stable_charges_in_HSE06": [0, -1, -2, -4], "charge_transition_levels": [{"transition": "(0/-1)", "above_valence_band_eV": {"HSE06": 1.63, "PBE0": 2.02, "r2SCAN": 0.92, "r2SCAN_in_the_large_cell": 0.91}, "below_conduction_band_in_HSE06_eV": 3.58}, {"transition": "(-1/-2)", "above_valence_band_eV": {"HSE06": 1.65, "PBE0": 2.03, "r2SCAN": 0.84, "r2SCAN_in_the_large_cell": 0.84}, "below_conduction_band_in_HSE06_eV": 3.56}, {"transition": "(-2/-4)", "above_valence_band_eV": {"HSE06": 1.95, "PBE0": 2.33, "r2SCAN": 1.15, "r2SCAN_in_the_large_cell": 1.16}, "below_conduction_band_in_HSE06_eV": 3.26}], "levels_of_metastable_charges_between": [{"transition": "(-2/-3)", "above_valence_band_eV": {"HSE06": 2.18, "r2SCAN": 1.29}, "below_conduction_band_in_HSE06_eV": 3.03}, {"transition": "(-3/-4)", "above_valence_band_eV": {"HSE06": 1.72, "r2SCAN": 1.01}, "below_conduction_band_in_HSE06_eV": 3.49}], "parts_alone": {"Mg_Zr": {"stable_charges_in_HSE06": [2, 1, 0, -2], "charge_transition_levels": [{"transition": "(+2/+1)", "above_valence_band_eV": {"HSE06": 0.23, "PBE0": 0.61}, "below_conduction_band_in_HSE06_eV": 4.98}, {"transition": "(+1/0)", "above_valence_band_eV": {"HSE06": 0.66, "PBE0": 1.04}, "below_conduction_band_in_HSE06_eV": 4.55}, {"transition": "(0/-2)", "above_valence_band_eV": {"HSE06": 1.36, "PBE0": 1.74, "r2SCAN": 0.57, "r2SCAN_in_the_large_cell": 0.57}, "below_conduction_band_in_HSE06_eV": 3.85}], "levels_of_metastable_charges_between": [{"transition": "(0/-1)", "above_valence_band_eV": {"HSE06": 1.71, "PBE0": 2.09, "r2SCAN": 0.77, "r2SCAN_in_the_large_cell": 0.79}, "below_conduction_band_in_HSE06_eV": 3.5}, {"transition": "(-1/-2)", "above_valence_band_eV": {"HSE06": 1.0, "PBE0": 1.39, "r2SCAN": 0.36, "r2SCAN_in_the_large_cell": 0.35}, "below_conduction_band_in_HSE06_eV": 4.2}]}}, "states": [{"method": "HSE06", "charge": 0, "stable_for_fermi_levels_eV": [0.0, 1.63], "net_spin_μB": 0, "structure": "One O lies between the sites, with 2 O at 1.41 to 1.43 Å, 2 Zr at 2.43 to 2.51 Å and 1 Mg at 2.48 Å. One Mg lies 0.42 Å from a 7-fold site of Zr, with 7 O at 2.01 to 2.48 Å. One Mg lies on a 7-fold site of Zr, with 6 O at 2.05 to 2.43 Å. A 3-fold site of O is empty, 2.90 Å from the O, 2.39 Å from the Mg and 2.37 Å from the Mg.", "energy_eV": {"HSE06": 4537.502}, "of_which_Kumagai_Oba_correction_eV": 0, "nearest_atoms": ["O 0.15 -1.67 0.07", "Mg 1.67 0.10 0.89", "Mg -1.35 0.46 -1.53", "O 0.33 -0.52 -0.73", "O -0.01 -1.21 1.42", "O 2.00 1.52 2.27", "O -1.94 -1.04 -2.79", "O 2.87 -1.14 -0.21", "O -0.02 1.93 -2.05", "O -2.53 1.58 -0.23", "O 2.41 1.60 -0.38", "O -2.43 1.56 -3.03", "O 2.41 -1.08 2.52", "Zr -1.78 2.77 1.35", "Zr -1.76 -2.63 1.23", "O -2.45 -1.18 -0.10", "Zr 1.77 -2.20 -1.77", "O -0.83 1.82 2.97", "O -0.49 -4.13 0.57", "O 0.00 -3.25 -2.05", "O 0.08 3.63 1.47"], "next_state_found": {"method": "HSE06", "higher_by_eV": {"HSE06": 0.11}, "net_spin_μB": 0, "structure": "One O lies between the sites, with 2 O at 1.41 to 1.42 Å and 1 Mg at 1.98 Å. One Mg lies 0.73 Å from a 7-fold site of Zr, with 5 O at 1.95 to 2.04 Å. One Mg lies on a 7-fold site of Zr, with 6 O at 2.05 to 2.48 Å. A 3-fold site of O is empty, 1.60 Å from the O, 2.65 Å from the Mg and 2.38 Å from the Mg."}}, {"method": "HSE06", "charge": -1, "stable_for_fermi_levels_eV": [1.63, 1.65], "net_spin_μB": 1, "structure": "One O lies between the sites, with 1 O at 1.31 Å and 2 Mg at 1.98 to 2.10 Å. One Mg lies 0.43 Å from a 7-fold site of Zr, with 6 O at 1.98 to 2.52 Å. One Mg lies 0.32 Å from a 7-fold site of Zr, with 7 O at 2.06 to 2.44 Å. A 3-fold site of O is empty, 1.33 Å from the O, 2.43 Å from the Mg and 2.42 Å from the Mg. Its largest moments, in μB, are 0.53 on O and 0.42 on O.", "energy_eV": {"HSE06": 4539.133}, "of_which_Kumagai_Oba_correction_eV": 0.329, "nearest_atoms": ["O 0.20 -0.20 -0.20", "Mg 1.61 -0.55 1.15", "Mg -1.39 0.09 -1.55", "O 0.34 -0.99 -1.22", "O 2.56 -1.55 2.61", "O 2.04 1.04 2.31", "O 2.80 -1.58 -0.16", "O -2.40 1.12 -3.02", "O -2.56 1.17 -0.23", "O -1.92 -1.49 -2.79", "O 0.15 -1.96 1.64", "O -0.02 1.59 -2.06", "Zr -1.74 2.32 1.36", "O -2.33 -1.62 -0.08", "O 2.50 1.23 -0.39", "O -0.78 1.37 3.00", "O 0.12 3.18 1.49"], "next_state_found": {"method": "HSE06", "higher_by_eV": {"HSE06": 0.3}, "net_spin_μB": 1, "structure": "One O lies between the sites, with 1 O at 1.32 Å and 2 Zr at 2.20 to 2.58 Å. One Mg lies 0.32 Å from a 7-fold site of Zr, with 6 O at 2.05 to 2.30 Å. One Mg lies 0.30 Å from a 7-fold site of Zr, with 6 O at 2.06 to 2.43 Å. A 3-fold site of O is empty, 3.08 Å from the O, 2.36 Å from the Mg and 2.40 Å from the Mg. Its largest moments, in μB, are 0.56 on O and 0.31 on O."}}, {"method": "HSE06", "charge": -2, "stable_for_fermi_levels_eV": [1.65, 1.95], "net_spin_μB": 0, "structure": "One Mg lies on a 7-fold site of Zr, with 7 O at 2.04 to 2.34 Å. One Mg lies on a 7-fold site of Zr, with 6 O at 2.07 to 2.37 Å. Those two atoms are 3.67 Å apart. Of the host's other atoms, these have drawn together: O–O from 2.80 to 1.45 Å.", "energy_eV": {"HSE06": 4540.785}, "of_which_Kumagai_Oba_correction_eV": 0.806, "nearest_atoms": ["Mg 0.23 1.21 -1.36", "Mg -0.23 -1.21 1.36", "O 0.85 2.56 0.03", "O -0.94 -0.45 -1.63", "O 0.43 -2.67 2.67", "O -1.96 -2.17 0.76", "O -1.46 0.37 1.93", "O -1.58 2.18 -1.76", "O 1.23 -0.07 0.25", "O 1.30 2.62 -2.66", "O 0.91 -0.06 2.95", "O 1.71 -0.10 -2.50", "O -0.90 -0.01 -3.01", "O 0.86 -2.79 -0.03"], "next_state_found": {"method": "HSE06", "higher_by_eV": {"HSE06": 0.1}, "net_spin_μB": 0, "structure": "One O lies between the sites, with 1 O at 1.45 Å, 2 Mg at 2.02 to 2.05 Å and 1 Zr at 2.62 Å. One Mg lies 0.31 Å from a 7-fold site of Zr, with 6 O at 2.00 to 2.34 Å. One Mg lies on a 7-fold site of Zr, with 7 O at 2.01 to 2.53 Å. A 3-fold site of O is empty, 1.35 Å from the O, 2.33 Å from the Mg and 2.34 Å from the Mg."}}, {"method": "HSE06", "charge": -3, "stable_for_fermi_levels_eV": null, "net_spin_μB": 1, "structure": "One Mg lies on a 7-fold site of Zr, with 7 O at 2.02 to 2.61 Å. One Mg lies on a 7-fold site of Zr, with 7 O at 2.08 to 2.46 Å. Those two atoms are 4.04 Å apart. Its largest moments, in μB, are 0.92 on O.", "energy_eV": {"HSE06": 4542.961}, "of_which_Kumagai_Oba_correction_eV": 1.431}, {"method": "HSE06", "charge": -4, "stable_for_fermi_levels_eV": [1.95, 5.21], "net_spin_μB": 0, "structure": "One Mg lies on a 7-fold site of Zr, with 7 O at 2.03 to 2.56 Å. One Mg lies on a 7-fold site of Zr, with 7 O at 2.03 to 2.56 Å. Those two atoms are 3.91 Å apart.", "energy_eV": {"HSE06": 4544.679}, "of_which_Kumagai_Oba_correction_eV": 2.226, "nearest_atoms": ["Mg 0.21 -1.45 -1.30", "Mg -0.21 1.45 1.30", "O -1.93 0.41 1.07", "O -1.49 -0.38 -1.59", "O -0.90 -3.03 -0.48", "O -1.33 3.06 2.15", "O 1.02 -0.11 0.16", "O -0.95 2.24 -0.55", "O -0.52 -2.21 -3.20", "O 0.54 0.04 2.84", "O 1.45 2.66 0.39", "O 1.88 -2.64 -2.24", "O 1.42 0.11 -2.50", "O 1.08 2.67 3.14", "O 1.52 -2.69 0.52"], "next_state_found": {"method": "HSE06", "higher_by_eV": {"HSE06": 0.17}, "net_spin_μB": 0, "structure": "One Mg lies on a 7-fold site of Zr, with 7 O at 2.05 to 2.61 Å. One Mg lies on a 7-fold site of Zr, with 7 O at 2.05 to 2.61 Å. Those two atoms are 3.34 Å apart."}}], "search": {"charges_tried": [-6, -5, -4, -3, -2, -1, 0, 1, 2], "r2SCAN_relaxations_in_the_small_cell": 588, "r2SCAN_relaxations_in_the_main_cell": 64, "HSE06_relaxations": 61}, "host_crystal": {"lattice": "relaxed in r²SCAN", "primitive_cell_Å": ["5.1540 0.0000 -0.0098", "0.0000 5.2256 0.0000", "-0.8618 0.0000 5.2606"], "atoms_Å": ["Zr 0.9036 0.2201 1.5249", "Zr 3.3885 5.0055 3.7259", "Zr 3.8195 2.8328 1.0956", "Zr 0.4727 2.3927 4.1552", "O -0.1904 3.8812 2.7459", "O 4.4826 1.3444 2.5049", "O 4.0516 1.2684 5.1352", "O 0.2405 3.9572 0.1156", "O 1.6574 0.8734 3.4432", "O 2.6348 4.3522 1.8076", "O 2.2039 3.4861 4.4379", "O 2.0883 1.7394 0.8129"], "static_permittivity_in_r2SCAN_xx_yy_zz": [22.5, 21.0, 16.8], "supercells": {"small": {"atoms": 72, "nearest_image_Å": 9.6}, "main": {"atoms": 144, "nearest_image_Å": 12.5, "matrix": [[-1, -2, -1], [1, -2, 1], [-2, 1, 1]], "k_point": [0.23, -0.23, 0.208]}, "large": {"atoms": 288, "nearest_image_Å": 16}}}, "notes_on_the_results": {"notes_with_values_in_HSE06_unless_they_name_another_method": ["Mg_Zr–Mg_Zr(0) has more of the host's atoms off their sites than at -4, so its further carriers may be held by the rearranged host as much as by the defect.", "Mg_Zr–Mg_Zr(-1) has more of the host's atoms off their sites than at -4, so its further carriers may be held by the rearranged host as much as by the defect.", "Mg_Zr–Mg_Zr(+1) has a state in which atoms of the host have joined or left their sites to take the further holes, which isn't counted. It would lie under the less positive charges for a Fermi level below 0.69 eV.", "Mg_Zr–Mg_Zr(+2) has a state in which atoms of the host have joined or left their sites to take the further holes, which isn't counted. It would lie under the less positive charges for a Fermi level below 0.23 eV.", "Mg_Zr(+2) has more bonds between the host's anions than at -2, so its further holes may be held by the rearranged host as much as by the defect.", "Mg_Zr(+1) has more bonds between the host's anions than at -2, so its further holes may be held by the rearranged host as much as by the defect.", "Mg_Zr(+1) has a state in which atoms of the host have joined or left their sites to take the further holes, which isn't counted. It would lie under the less positive charges for a Fermi level below 0.91 eV. The state that is given lies 0.25 eV above it.", "Mg_Zr(+2) has a state in which atoms of the host have joined or left their sites to take the further holes, which isn't counted. It would lie under the less positive charges for a Fermi level below 0.95 eV. The state that is given lies 1.01 eV above it.", "In HSE06 the host traps a hole by itself, 0.17 eV from the band's edge, so a further one that a defect holds no more than 0.05 eV deeper isn't counted."]}, "run_times": ["search of many r²SCAN relaxations, four at a time, in the small cell, 11 runs (72 atoms): 476 to 2,660 s each on 16 vCPUs (AMD EPYC).", "r²SCAN relaxation, in the main cell, 66 runs: 39 to 467 s each on 8 vCPUs (AMD EPYC, Intel Xeon).", "HSE06 band edges, in the primitive cell (12 atoms): 15 s on 32 vCPUs (AMD EPYC).", "r²SCAN band edges, in the primitive cell, 2 runs (12 atoms): 4 to 33 s each on 32 vCPUs (AMD EPYC).", "HSE06 relaxation, in the main cell, 62 runs: 6 to 36 s each on one H100.", "r²SCAN relaxation, in the large cell, 6 runs: 4 to 11 s each on one H100.", "PBE0 relaxation, in the main cell, 6 runs: 5 to 25 s each on one H100.", "PBE0 band edges, in the primitive cell (12 atoms): 13 s on 32 vCPUs (AMD EPYC)."]}